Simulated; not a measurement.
{"formula": "K2GeTeO6", "space_group": "R3", "property": "Bader charges", "method": {"name": "r²SCAN, with Bader's analysis of the density", "program": "our DFT code", "known_error": "In our tests on over 100 crystals, our DFT code's and VASP's mean charges of an element differed by 0.01 e in the median, and by about 0.3 e at most, in perchlorates, where our DFT code's match a calculation with all the electrons."}, "notes": ["A Bader charge is not an oxidation state: in a salt it's usually smaller, and in an alloy it also counts how the atoms share the space.", "Our own script averages the atoms' charges, and gives any maximum of the density on a bond between two like atoms of a non-metal or metalloid to those atoms.", "The values leave out spin–orbit coupling.", "The remaining notes are on the crystal's structure and ground state.", "The gap in r²SCAN is typically 20 to 30% too narrow, by our tests."], "structure": {"cell": {"a": 5.188, "c": 18.339}, "sites": [["K", "3a", 0, 0, 0], ["K", "3a", 0, 0, 0.2852], ["Ge", "3a", 0, 0, 0.4776], ["Te", "3a", 0, 0, 0.8069], ["O", "9b", 0.0065, 0.3999, 0.0821], ["O", "9b", 0.0633, 0.7301, 0.5351]], "relaxed_in": "r²SCAN", "starting_structure": "a calculated one, made by putting other elements into a structure from the Materials Project or the Crystallography Open Database and relaxing it with the learned potential PET-OMat"}, "values": {"mean_charges_e": {"K": 0.86, "Ge": 2.51, "Te": 3.37, "O": -1.27}, "mean_basin_volumes_Å3": {"K": 18.1, "Ge": 6.4, "Te": 8.9, "O": 14.9}}, "ground_state": {"method": "r²SCAN", "program": "our DFT code", "energy_above_hull_meV_per_atom": 0, "magnetic_order": "none"}, "run_times": {"this_property": ["Our DFT code, r²SCAN single point with Bader charges (10 atoms, 245 k-points): 20 s on 4 vCPUs (Intel Xeon)."]}}